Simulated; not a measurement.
{"formula": "Mg3Rh5Si6", "space_group": "Pmmn", "property": "Bader charges", "method": {"name": "r²SCAN, with Bader's analysis of the density", "program": "our DFT code", "known_error": "In our tests on over 100 crystals, our DFT code's and VASP's mean charges of an element differed by 0.01 e in the median, and by about 0.3 e at most, in perchlorates, where our DFT code's match a calculation with all the electrons."}, "notes": ["Sites are numbered by element in the order of the structure's list, and are given only where an element's atoms differ by 0.05 e or more.", "A Bader charge is not an oxidation state: in a salt it's usually smaller, and in an alloy it also counts how the atoms share the space.", "Our own script averages the atoms' charges, and gives any maximum of the density on a bond between two like atoms of a non-metal or metalloid to those atoms.", "Electrons between the atoms, as in an electride, count as an atom's unless the density has a maximum there."], "caution": "The crystal's structure or ground state is in some doubt; see the notes after the results.", "structure": {"origin_choice": 2, "cell": {"a": 3.78, "b": 11.859, "c": 9.322}, "sites": [["Mg", "2a", 0.25, 0.25, 0.1941], ["Mg", "4e", 0.25, 0.5534, 0.2567], ["Rh", "2a", 0.25, 0.25, 0.6633], ["Rh", "4e", 0.25, 0.133, 0.9302], ["Rh", "4e", 0.25, 0.5932, 0.6534], ["Si", "2b", 0.25, 0.75, 0.1177], ["Si", "2b", 0.25, 0.75, 0.4938], ["Si", "4e", 0.25, 0.0859, 0.5058], ["Si", "4e", 0.25, 0.5672, 0.9265]], "relaxed_in": "r²SCAN", "starting_structure": "a calculated one from the Alexandria database"}, "values": {"mean_charges_e": {"Mg": 1.62, "Rh": -1.59, "Si": 0.51}, "charges_of_unlike_sites_e": {"Rh1": -1.26, "Rh2": -1.55, "Rh3": -1.79, "Si1": 0.34, "Si2": 0.96, "Si3": 0.56, "Si4": 0.32}, "mean_basin_volumes_Å3": {"Mg": 5.8, "Rh": 21.9, "Si": 13.6}}, "ground_state": {"method": "r²SCAN", "program": "our DFT code", "energy_above_hull_meV_per_atom": 92, "magnetic_order": "none"}, "notes_on_the_results": {"notes": ["The remaining notes are on the crystal's structure and ground state.", "Started from a learned potential's guess instead, DFT relaxes the crystal into another form, with space group Pmmn and 14.50 Å³ per atom, which is 6 meV per atom lower, and which the energy above the hull doesn't count."]}, "run_times": {"this_property": ["Our DFT code, r²SCAN single point with Bader charges (28 atoms, 216 k-points): 45 s on 16 vCPUs (Intel Xeon)."]}}